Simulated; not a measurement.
{"formula": "Mg4AuIn2", "space_group": "I4/mmm", "property": "electric field gradients and quadrupole couplings", "method": {"name": "r²SCAN", "program": "dft", "known_error": "These runs use's own PAW data, which differ from the ground state's."}, "notes": ["The gradients are for atoms at rest. Vzz is the tensor's principal value of largest size. A coupling is the size of eQVzz/h, for the isotope's tabulated quadrupole moment Q (Stone, IAEA, INDC(NDS)-0833, 2021).", "Spin–orbit coupling is left out, which can move the gradients at and beside Au and In. In our tests it moved some heavy elements' by next to nothing, and Bi's in Bi₂Se₃ by over half."], "caution": "Some of these results are doubtful; see the notes after them.", "values": {"sites": {"Mg": {"Vzz_1e21_V_per_m2": 1.23, "asymmetry": 0.92, "isotope": "25Mg", "quadrupole_coupling_size_MHz": 5.93, "highest_NQR_line_MHz": 1.59}, "Au": {"Vzz_1e21_V_per_m2": 14.5, "asymmetry": 0.0, "Vzz_axis": "along c", "isotope": "197Au", "quadrupole_coupling_size_MHz": 192, "highest_NQR_line_MHz": 96.2}, "In": {"Vzz_1e21_V_per_m2": -4.52, "asymmetry": 0.0, "isotope": "115In", "quadrupole_coupling_size_MHz": 84.3, "highest_NQR_line_MHz": 14.1}}}, "structure": {"cell": {"a": 4.58, "c": 14.794}, "sites": [["Mg", "8g", 0, 0.5, 0.1034], ["Au", "2a", 0, 0, 0], ["In", "4e", 0, 0, 0.2524]], "relaxed_in": "r²SCAN", "starting_structure": "a calculated one from the Alexandria database"}, "ground_state": {"method": "r²SCAN", "program": "dft", "energy_above_hull_meV_per_atom": 9, "magnetic_order": "none"}, "notes_on_the_results": {"notes": ["By Löwdin's projections in the DFT code, Au's d orbitals hold 9.82 electrons, and dxy + dx²−y² − (dxz + dyz)/2 − dz² is +0.01, with z along the axis of Vzz. These counts move charge from anions to cations, so they compare only between sites with like neighbours, and to about 0.03 electron. A positive imbalance makes Vzz more positive, but uneven p orbitals, which aren't counted, often outweigh it.", "The gradient at Au is less sure than the known error says. Those of linear gold(I) were 11 to 38% too small, and those of square-planar gold(III) up to 1.9 mm/s off, most of all where the measured one is near zero.", "At Mg and In, a coarser mesh of k-points may change the gradient by up to a quarter, or by 0.04 × 10²¹ V/m² where it is small.", "Where the asymmetry is near 1, Vzz's sign and axis say little."]}, "run_times": {"this_property": ["r²SCAN single point with electric field gradients (7 atoms, 2,700 k-points): 52 s on 4 vCPUs (Intel Xeon).", "r²SCAN single point with electric field gradients on a coarser k-mesh as a check (7 atoms, 1,200 k-points): 16 s on 4 vCPUs (Intel Xeon).", "r²SCAN single point (7 atoms, 576 k-points): 12 s on 4 vCPUs (AMD EPYC).", "Together these used 5.3 vCPU-minutes."]}}